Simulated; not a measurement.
{"formula": "YFeO4", "space_group": "I4_1/amd", "property": "band gap", "method": {"name": "HSE06, without phonons or spin–orbit coupling", "program": "dft", "known_error": "In our tests on 44 magnetic insulators of 3d metals, HSE06 missed the measured gap, mostly an edge of absorption, by 0.7 eV on average, and was usually too wide."}, "notes": ["The least direct gap is taken within one spin.", "HSE06's band edges were sought on its k-mesh, at points where the ground state's bands lie at or near their edges, and where its own levels pointed to a narrower gap. So a place that symmetry doesn't fix is usually taken from those bands, and is only rough.", "HSE06 can hold up moments and open a false gap in a compound that is really a metal, as many with one d electron or a mixed valence are.", "Coordinates of k are in the reciprocal axes of the conventional cell.", "The remaining notes are on the crystal's structure and ground state.", "r²SCAN+U can choose the wrong magnetic order, or give one to a crystal that really has none."], "structure": {"origin_choice": 2, "cell": {"a": 7.062, "c": 6.351}, "sites": [["Y", "4a", 0, 0.75, 0.125], ["Fe", "4b", 0, 0.25, 0.375], ["O", "16h", 0, 0.0743, 0.1894]], "relaxed_in": "r²SCAN+U (U = 2.5 eV on Fe)", "starting_structure": "a calculated one from the Alexandria database"}, "values": {"band_gap_eV": 1.56, "gap_type": "indirect", "valence_top_at": "Γ", "conduction_bottom_at": "near k = (0.67, 0, 0)", "least_direct_gap_eV": 2.0, "least_direct_gap_at": "near k = (0.15, 0.07, 0)", "sizes_of_the_largest_moments_within_atomic_spheres_μB": {"Fe": 2.32}}, "ground_state": {"method": "r²SCAN+U", "program": "dft", "energy_above_hull_meV_per_atom": 204, "band_gap_eV": 0.31, "magnetic_order": "ferromagnetic"}, "notes_on_the_results": {"notes": ["Both edges belong to the majority spin.", "The remaining notes are on the crystal's structure and ground state.", "The gap depends on the magnetic order: on the k-points of the final runs in r²SCAN+U, an order with opposed spins at +5.9 meV per Fe has a gap about 0.5 eV wider than the given order's."]}, "run_times": {"this_property": ["HSE06 single point with band energies (12 atoms, 45 k-points, bands at 9 k-points, spin-polarised): 24 s on 16 vCPUs (AMD EPYC)."]}}